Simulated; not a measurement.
{"formula": "V5Cr4", "space_group": "I4/mmm", "property": "magnetocrystalline anisotropy and orbital moments", "method": {"name": "r²SCAN with spin–orbit coupling, in the projected form, by second variation, summed by tetrahedra, without the spins' canting", "program": "dft", "known_error": "On 20 ferromagnetic metals in our tests, given their measured structures and orders, it had the measured easy direction for 16 and the anisotropy constant within a factor of two for 10, but another order can reverse its sign. r²SCAN has no unique form for spins that can tilt. On 60 random magnets with small cells, in the DFT code but with smearing, older PAW data and coarser k-meshes, the spin–orbit part in its multicollinear form, which we trust less, differed from the projected form's by a median of 21%, and had the other sign for 6."}, "notes": ["The anisotropy is for 0 K, and includes the dipolar energy. We haven't tested the orbital moments against measurements.", "The remaining notes are on the crystal's structure and ground state.", "r²SCAN can give a metal moments that are too large, or that the real one lacks, and can choose the wrong order."], "values": {"anisotropy_constant_MJ_per_m3": 0.15, "anisotropy_energy_meV_per_magnetic_atom": 0.012, "easy_axis": "c", "direction_is_clear_of_the_k_point_error": true, "orbital_moments_μB": {"spins along c": {"V1": -0.009, "V2": -0.01, "Cr": -0.009}, "spins along a": {"V1": -0.008, "V2": -0.01, "Cr": -0.008}}}, "structure": {"cell": {"a": 8.798, "c": 2.925}, "sites": [["V", "2a", 0, 0, 0], ["V", "8i", 0.3263, 0, 0], ["Cr", "8h", 0.3321, 0.3321, 0]], "relaxed_in": "r²SCAN", "starting_structure": "a calculated one from the Alexandria database"}, "ground_state": {"method": "r²SCAN", "program": "dft", "energy_above_hull_meV_per_atom": null, "magnetic_order": "antiferromagnetic"}, "notes_on_the_results": {"notes": ["In the calculated order, spins are opposed in all of the Cr–V2 pairs at 2.50 Å and in all of the Cr–Cr pairs at 2.51 Å. An element's sites are numbered as they come in the structure. The real crystal's pattern can be another.", "Spin–orbit coupling is added to the collinear state by second variation. In r²SCAN the spin moments within atomic spheres are V1 ±0.71, V2 ±0.60, Cr ±1.30 μB. The magnetic atoms are taken to be those of V1, V2 and Cr.", "The easy axis is c. Spins at right angles to it, along a, cost 0.0117 meV per magnetic atom more, so K = 0.149 MJ/m³, to within about 0.004 from the k-points and how they are summed.", "In meV per magnetic atom, the energy along a less that along c is made of +0.0102 from spin–orbit coupling in second variation with smearing, +0.0007 from removing the smearing and +0.0008 from the dipolar fields between the atoms (without a sample's shape). Half the change in each element's spin–orbit energy is V +0.0041, Cr +0.0062. That splits what two elements cause together equally between them, and would add up to the first part if second order were exact.", "Orbital moments are means over a site's atoms, projected on orthogonalised (Löwdin) atomic orbitals, in second variation, and positive where parallel to the atom's spin.", "The dipolar part is summed over the spin density of the run without spin–orbit coupling. It leaves out each atom's field on itself, taking an atom to be all the points that lie nearest to it.", "In its projected form, r²SCAN sees the spin density only along the direction that is being tested, so a tilt of the spins away from that direction has no exchange field. Symmetry lets the spins cant when they lie along some of these directions. The projected form leaves out the energy of that canting, which can exceed the whole anisotropy, and reverse its sign.", "The finest k-mesh has 1,296 points. The directions' energies are summed on it by tetrahedra, which have no smearing but converge more slowly with the k-mesh. The density, the spin and orbital moments and the elements' shares have a Gaussian smearing of 0.1 eV. The PAW data and the cutoff, of 528 eV, are the defaults of the DFT code.", "The remaining notes are on the crystal's structure and ground state.", "The energy above the hull isn't given."]}, "run_times": {"this_property": ["r²SCAN single point (18 atoms, 162 k-points, spin-polarised): 11 s on 8 vCPUs (AMD EPYC).", "NumPy and SciPy, dipolar sum over the spin density: 3 s on 8 vCPUs (AMD EPYC).", "r²SCAN single point with force-theorem magnetic anisotropy, continued from the converged state (18 atoms, 162 k-points, 1,296-point k-mesh for the non-self-consistent bands, spin-polarised): 3.4 min on 8 vCPUs (AMD EPYC).", "Together these used 29 vCPU-minutes."]}}